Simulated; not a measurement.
{"material": "amorphous Si₇₂Ge₂₈ oxide", "family": "silicate glasses and oxynitrides", "design": {"base": "Si", "second": "Ge", "second_percent": 28, "third": null, "third_percent": 0, "fourth": null, "fourth_percent": 0, "nitrogen": 0}, "nominal_atomic_percent": {"Ge": 9.33, "O": 66.67, "Si": 24.0}, "method": "One cell of this glass, which learned potentials quenched from the melt and DFT then relaxed. One cell's values scatter about the glass's. Springs kept the hot anions from pairing. So fast a quench leaves more disorder than a real glass has, and the composition may really crystallise or unmix. VASP then calculated the cells in r²SCAN+rVV10 at one k-point, without spin. A cell counts as relaxed if no force is over 0.15 eV/Å. A learned potential proposes how the ions follow a strain or a field, and directions in which it slides are pinned. That can leave one cell's modulus a fifth too high. The moduli are Voigt's averages, an upper bound. Neighbours are counted within 1.32 times the cation's usual distance to its three nearest anions, and their means are over the cations. The mean bond length averages each kind of bond's median. The formation energy is from the elements' crystals and molecules, whose runs had their own cutoff and k-meshes, with no correction. The electrons' responses are plain r²SCAN's. The spectrum is of independent electrons on a finer mesh, with the empty bands raised by HSE06's shift. Tauc's line is fitted where α is 30,000 to 100,000 per cm, and no gap is given where it ends well below the cells' lowest transitions. The index is at 633 nm, from ε∞ in a finite field, with that spectrum's dispersion.", "check_against_measurements": {"summary": "Against measurements on dense films and bulk glasses of oxides and oxynitrides, this method's mean error, and its root-mean-square error in a change, were: density 1% low and 5% (45 cases); Young's modulus 18% low and 21% (29 cases); index 1% high and 3% (34 cases); dielectric constant κ 3% low and 37% (76 cases); Tauc gap 13% low and 23% (31 cases, and 1 with no value). Over amorphous materials of all sorts, they were 1% high and 2% for 50 bond lengths, and 1% high and 13% for 53 coordination numbers. No formation energy or thermal conductivity was compared.", "properties": {"density": {"bar": "met", "least_change_taken_as_resolved": "12%"}, "Young's modulus": {"bar": "missed, with an error in a change of 21% (23% among films), against a bar of 11% and 64% for predicting no change", "least_change_taken_as_resolved": "26%"}, "refractive index": {"bar": "missed, with an error in a change of 4.1% among films, against a bar of 3.5% and 19% for predicting no change", "least_change_taken_as_resolved": "7%"}, "dielectric constant κ": {"bar": "missed, with an error in a change of 37% (45% among films), against a bar of 15% and 90% for predicting no change", "least_change_taken_as_resolved": "57%"}, "Tauc gap": {"bar": "missed, with an error in a change of 23%, against a bar of 9% and 39% for predicting no change", "least_change_taken_as_resolved": "26%"}, "mean bond length": {"bar": "missed, with an error in a change of 2.7% among films, against a bar of 2% and 22% for predicting no change", "least_change_taken_as_resolved": "4%"}, "mean coordination number": {"bar": "missed, with an error in a change of 13% (15% among films), against a bar of 10% and 69% for predicting no change", "least_change_taken_as_resolved": "17%"}}}, "atoms_in_the_cell": {"Ge": 9, "O": 66, "Si": 24}, "density_g_per_cm3": 2.845, "youngs_modulus_gpa": 73.282, "mean_coordination": 4.0, "mean_bond_length_angstrom": 1.655, "formation_energy_ev_per_atom": -2.632, "static_dielectric_constant": 4.731, "refractive_index": 1.544, "tauc_gap_ev": 6.201, "bulk_modulus_gpa": 52.823, "shear_modulus_gpa": 28.879, "electronic_dielectric_constant": 2.355, "hse06_gap_between_levels_at_gamma_ev": 6.198, "failures": [], "structure_from_the_learned_potential": {"cubic_cell_side_angstrom": 11.224, "positions_angstrom": {"Ge": [[9.676, 9.954, 3.479], [7.768, 4.294, 1.498], [9.272, 7.415, 11.051], [0.217, 4.245, 7.047], [4.463, 1.411, 4.041], [5.034, 5.758, 0.658], [6.949, 3.789, 8.114], [3.131, 9.766, 7.887], [7.244, 1.444, 5.971]], "O": [[1.46, 0.826, 0.193], [0.062, 8.173, 8.629], [5.937, 9.455, 4.725], [3.882, 10.983, 4.189], [7.944, 8.538, 10.972], [0.504, 6.82, 4.827], [3.568, 2.587, 9.5], [8.502, 3.628, 8.966], [9.475, 4.145, 1.017], [10.367, 0.272, 3.189], [9.342, 6.677, 4.085], [9.95, 10.133, 7.533], [7.207, 7.737, 3.21], [5.651, 9.795, 10.727], [1.735, 0.561, 2.743], [11.216, 10.61, 9.755], [10.154, 9.051, 4.905], [4.584, 6.406, 7.747], [1.8, 4.022, 6.401], [1.382, 9.649, 1.172], [6.705, 5.2, 0.408], [7.973, 10.242, 3.32], [0.165, 5.597, 8.124], [1.431, 1.346, 8.891], [7.538, 5.186, 2.976], [3.479, 8.431, 8.93], [0.154, 2.089, 4.605], [9.492, 3.453, 3.441], [10.471, 1.941, 10.231], [6.197, 8.06, 8.909], [5.605, 9.309, 2.131], [2.648, 5.847, 3.754], [1.436, 10.036, 7.542], [10.184, 8.994, 2.134], [0.152, 2.468, 1.993], [3.704, 11.192, 8.735], [7.669, 11.052, 6.484], [10.807, 2.867, 7.869], [7.686, 10.175, 8.974], [3.909, 9.469, 6.374], [10.357, 4.314, 5.692], [5.698, 4.12, 9.278], [6.101, 1.472, 4.678], [4.986, 6.175, 5.042], [4.728, 6.358, 2.278], [6.727, 5.088, 6.927], [8.914, 6.672, 1.39], [1.091, 7.389, 2.308], [9.82, 7.142, 6.714], [6.534, 2.284, 7.328], [4.628, 6.852, 10.582], [5.544, 2.233, 11.109], [8.787, 2.143, 5.57], [3.741, 8.246, 4.01], [6.312, 0.304, 1.31], [10.952, 7.863, 0.039], [3.178, 1.819, 7.02], [0.3, 4.987, 2.735], [4.676, 2.008, 2.413], [9.306, 6.667, 9.435], [3.701, 10.836, 1.045], [3.309, 2.587, 4.617], [4.069, 4.368, 0.18], [4.367, 4.108, 6.498], [8.883, 1.144, 8.374], [7.229, 2.688, 1.835]], "Si": [[9.646, 2.446, 8.898], [4.717, 3.346, 10.309], [2.995, 1.421, 8.564], [5.256, 10.355, 0.96], [2.114, 11.074, 1.305], [4.723, 7.385, 9.041], [10.407, 6.888, 8.226], [10.253, 7.431, 5.172], [1.106, 6.224, 3.422], [0.505, 0.894, 10.124], [6.885, 9.141, 9.897], [5.173, 5.502, 6.529], [9.985, 2.955, 4.884], [10.514, 3.816, 2.236], [5.934, 1.853, 1.397], [3.131, 3.157, 6.127], [8.556, 10.894, 7.838], [4.324, 9.544, 4.827], [4.064, 6.655, 3.76], [6.703, 9.239, 3.326], [0.317, 8.479, 1.421], [0.358, 1.336, 3.151], [8.275, 6.613, 2.894], [0.066, 9.756, 8.367]]}}, "structure_relaxed_by_dft": {"cubic_cell_side_angstrom": 11.164, "positions_angstrom": {"Ge": [[9.635, 9.896, 3.482], [7.756, 4.283, 1.478], [9.213, 7.33, 11.043], [0.224, 4.234, 7.012], [4.426, 1.438, 3.959], [5.014, 5.709, 0.647], [6.91, 3.792, 8.068], [3.093, 9.713, 7.85], [7.177, 1.467, 5.926]], "O": [[1.489, 0.839, 0.174], [0.009, 8.13, 8.645], [5.892, 9.45, 4.732], [3.849, 10.951, 4.132], [7.93, 8.503, 10.913], [0.516, 6.765, 4.864], [3.527, 2.607, 9.403], [8.458, 3.639, 8.922], [9.466, 4.16, 0.981], [10.313, 0.285, 3.215], [9.301, 6.579, 4.101], [9.879, 10.086, 7.483], [7.146, 7.666, 3.331], [5.608, 9.699, 10.664], [1.733, 0.545, 2.733], [11.132, 10.569, 9.725], [10.095, 8.975, 4.901], [4.536, 6.358, 7.679], [1.81, 4.037, 6.37], [1.381, 9.592, 1.126], [6.692, 5.19, 0.387], [7.935, 10.183, 3.303], [0.178, 5.559, 8.123], [1.407, 1.342, 8.806], [7.441, 5.107, 2.991], [3.454, 8.381, 8.889], [0.165, 2.114, 4.599], [9.447, 3.448, 3.398], [10.425, 1.971, 10.188], [6.179, 7.964, 8.857], [5.598, 9.22, 2.128], [2.665, 5.793, 3.783], [1.399, 9.963, 7.508], [10.144, 8.949, 2.127], [0.183, 2.46, 1.98], [3.684, 11.143, 8.68], [7.622, 11.012, 6.416], [10.732, 2.838, 7.787], [7.609, 10.116, 8.903], [3.851, 9.435, 6.331], [10.299, 4.339, 5.659], [5.657, 4.143, 9.224], [6.057, 1.517, 4.613], [5.017, 6.186, 4.994], [4.7, 6.34, 2.249], [6.723, 5.085, 6.87], [8.803, 6.628, 1.444], [1.135, 7.383, 2.366], [9.738, 7.076, 6.725], [6.467, 2.279, 7.304], [4.568, 6.782, 10.513], [5.534, 2.165, 10.965], [8.721, 2.186, 5.553], [3.709, 8.221, 3.969], [6.305, 0.273, 1.297], [10.909, 7.718, 0.091], [3.164, 1.806, 6.926], [0.325, 4.976, 2.738], [4.668, 2.025, 2.331], [9.232, 6.566, 9.435], [3.699, 10.766, 1.052], [3.251, 2.601, 4.522], [4.066, 4.296, 0.211], [4.379, 4.082, 6.387], [8.812, 1.147, 8.348], [7.241, 2.654, 1.732]], "Si": [[9.589, 2.447, 8.853], [4.692, 3.317, 10.23], [2.972, 1.426, 8.476], [5.243, 10.266, 0.959], [2.116, 11.013, 1.291], [4.688, 7.319, 8.98], [10.329, 6.825, 8.234], [10.191, 7.359, 5.187], [1.13, 6.193, 3.455], [0.505, 0.911, 10.067], [6.852, 9.066, 9.836], [5.169, 5.484, 6.461], [9.926, 2.975, 4.856], [10.491, 3.815, 2.208], [5.934, 1.825, 1.324], [3.116, 3.156, 6.043], [8.485, 10.847, 7.784], [4.278, 9.52, 4.791], [4.061, 6.633, 3.734], [6.669, 9.182, 3.349], [0.339, 8.415, 1.431], [0.371, 1.34, 3.153], [8.187, 6.537, 2.958], [0.034, 9.706, 8.344]]}}, "run_times": ["melt and quench on the learned potential PET-MAD-S 1.6 (with VASP's single points, to correct its pressure), 6 runs (99 to 102 atoms): 7,422 to 16,449 s each on 4 vCPUs (AMD EPYC, Intel Xeon).", "r²SCAN+rVV10 relaxation in VASP, 6 runs (99 to 102 atoms): 571 to 1,143 s each on 16 vCPUs (AMD EPYC, Intel Xeon).", "r²SCAN response to a field in VASP, 4 runs (99 to 102 atoms): 835 to 2,663 s each on 16 vCPUs (AMD EPYC, Intel Xeon).", "r²SCAN response to a field in VASP (again, by damped steps, as the Born charges had missed their sum rule), 2 runs (99 atoms): 1,159 to 2,741 s each on 16 vCPUs (Intel Xeon).", "r²SCAN+rVV10 force constants in VASP, 4 runs (99 to 102 atoms): 839 to 1,893 s each on 16 vCPUs (AMD EPYC, Intel Xeon).", "r²SCAN+rVV10 elastic constants in VASP, 6 runs (99 to 102 atoms): 1,676 to 4,188 s each on 16 vCPUs (AMD EPYC, Intel Xeon).", "HSE06 levels in VASP, 4 runs (99 to 102 atoms): 164 to 266 s each on 16 vCPUs (AMD EPYC).", "r²SCAN optical spectrum in VASP, 4 runs (99 to 102 atoms): 563 to 1,052 s each on 16 vCPUs (AMD EPYC)."]}